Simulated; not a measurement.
{"formula": "SrPH", "space_group": "R3m", "property": "spin–orbit splittings at the band edges", "method": {"name": "r²SCAN with spin–orbit coupling", "program": "dft", "known_error": "In our tests on 11 semiconductors with no atom heavier than tellurium, r²SCAN's split-off energies were typically 5% under the measured ones (in Carrier and Wei, arXiv:cond-mat/0403409), while its gaps are usually too narrow, and its spin splittings have had only one test against measurement (Sakano et al., arXiv:1205.3005)."}, "notes": ["The bands, and so the gap, were made self-consistent with spin–orbit coupling, with no atom moved.", "Coordinates of k are in the reciprocal axes of the conventional cell.", "The remaining notes are on the crystal's structure and ground state.", "The gap in r²SCAN is typically 20 to 30% too narrow, by our tests."], "values": {"r²SCAN_gap_without_the_coupling_eV": 1.14, "r²SCAN_gap_with_the_coupling_eV": 1.11, "valence_top_at": "Γ", "conduction_bottom_at": "zone-boundary point k = (0, 0.5, 1)", "valence_spin_splitting_meV": 0, "valence_spin_splitting_coefficient_α_eV_Å": "under 0.05", "conduction_spin_splitting_meV": 0, "conduction_spin_splitting_coefficient_α_eV_Å": 0.05}, "structure": {"cell": {"a": 4.658, "c": 10.025}, "sites": [["Sr", "3a", 0, 0, 0], ["P", "3a", 0, 0, 0.4995], ["H", "3a", 0, 0, 0.356]], "relaxed_in": "r²SCAN", "starting_structure": "a calculated one from the Open Quantum Materials Database"}, "ground_state": {"method": "r²SCAN", "program": "dft", "energy_above_hull_meV_per_atom": 0, "magnetic_order": "none"}, "notes_on_the_results": {"notes": ["Without the coupling, neither edge is a threefold level that lies clear of the other bands, so no split-off energy is given.", "Spins at the valence edge: the band's two branches lie within 1 meV of each other. Near Γ they have no splitting that is linear in k, or one with a coefficient under 0.05 eV Å.", "Spins at the conduction edge: the band's two branches lie within 1 meV of each other. Near the zone-boundary point k = (0, 0.5, 1) they part by 2αk, with a linear coefficient α of 0.05 eV Å along [1 0 0] and next to nothing across it. The spins keep mostly to one axis, roughly along [1 3 1]. Their component along it makes up 99% of their squared length, with each direction of k weighted by its splitting squared. The points that are equivalent to it, or nearly, have other axes, and over them all the share is 34%. Rashba's pattern makes up 58% of the spins' squared length, with the same weights."]}, "run_times": {"this_property": ["r²SCAN+SOC single point with band energies (3 atoms, 175 k-points, with a search for the band edges over many further k-points): 7 s on 4 vCPUs (AMD EPYC)."]}}